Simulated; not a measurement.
{"series": "N between the atoms in BP, at each charge, as a scatterer of heat", "what_changes": "the charge", "about": "These values are gathered from the members' own records, and the series may have further members that aren't given here. A pair of members is compared in the methods that have both. The methods disagree on it if two put it in opposite orders, each by more than any stated margin, and it's otherwise too close to tell if one is within that margin. Signs are counted likewise. A percentage is null where the mean size is within the margin. Agreement between methods doesn't show that they're right.", "quantities": [{"quantity": "the thermal resistivity that 1e20 defects per cm³ add at 300 K, in m K/kW", "methods_and_checks": ["Each value is from VASP's force constants in that method, our T-matrix for one defect, and phono3py's Boltzmann equation, with our own sum over the three lowest branches. HSE06 and PBEsol take part of their force constants from r²SCAN, so the three aren't independent. Scattering by free carriers is left out, and for dopants that give them the measured added resistivity is typically four times r²SCAN's. For other impurities r²SCAN's is typically off by a factor of 1.6, either way. Both missed our pass mark of 1.5. Defects nearly always lower the conductivity, so the tally of signs says little here."], "members": [{"member": "a charge of +1", "r²SCAN": 3.5, "HSE06": 3.46, "PBEsol": 4.04}, {"member": "a charge of −1", "note": "It's rough in every method, for a reason that its own record gives.", "r²SCAN": 2.01, "HSE06": 1.86, "PBEsol": 1.97}], "agreement": {"all methods": {"on_each_member's_sign": {"agree": 2, "disagree": 0}, "on_each_pair's_order": {"agree": 1, "disagree": 0}}, "HSE06 against r²SCAN": {"on_each_member's_sign": {"agree": 2, "disagree": 0}, "on_each_pair's_order": {"agree": 1, "disagree": 0}, "mean_difference": -0.095, "mean_absolute_difference_as_percent_of_the_mean_size": 3.4, "mean_absolute_difference_in_changes_between_members_as_percent_of_their_mean_size": 7.4}, "PBEsol against r²SCAN": {"on_each_member's_sign": {"agree": 2, "disagree": 0}, "on_each_pair's_order": {"agree": 1, "disagree": 0}, "mean_difference": 0.25, "mean_absolute_difference_as_percent_of_the_mean_size": 10.5, "mean_absolute_difference_in_changes_between_members_as_percent_of_their_mean_size": 38.9}}}, {"quantity": "the fall in the conductivity, as a mean over directions, at 300 K with 1e20 defects per cm³, in per cent", "methods_and_checks": ["Each value is from VASP's force constants in that method, our T-matrix for one defect, and phono3py's Boltzmann equation, with our own sum over the three lowest branches. HSE06 and PBEsol take part of their force constants from r²SCAN, so the three aren't independent. Scattering by free carriers is left out, and for dopants that give them the measured added resistivity is typically four times r²SCAN's. For other impurities r²SCAN's is typically off by a factor of 1.6, either way. Both missed our pass mark of 1.5. Defects nearly always lower the conductivity, so the tally of signs says little here."], "members": [{"member": "a charge of +1", "r²SCAN": 61.3, "HSE06": 64.0, "PBEsol": 65.8}, {"member": "a charge of −1", "note": "It's rough in every method, for a reason that its own record gives.", "r²SCAN": 47.6, "HSE06": 48.9, "PBEsol": 48.3}], "agreement": {"margin": 1.0, "all methods": {"on_each_member's_sign": {"agree": 2, "disagree": 0}, "on_each_pair's_order": {"agree": 1, "disagree": 0}}, "HSE06 against r²SCAN": {"on_each_member's_sign": {"agree": 2, "disagree": 0}, "on_each_pair's_order": {"agree": 1, "disagree": 0}, "mean_difference": 2.0, "mean_absolute_difference_as_percent_of_the_mean_size": 3.7, "mean_absolute_difference_in_changes_between_members_as_percent_of_their_mean_size": 10.2}, "PBEsol against r²SCAN": {"on_each_member's_sign": {"agree": 2, "disagree": 0}, "on_each_pair's_order": {"agree": 1, "disagree": 0}, "mean_difference": 2.6, "mean_absolute_difference_as_percent_of_the_mean_size": 4.8, "mean_absolute_difference_in_changes_between_members_as_percent_of_their_mean_size": 27.7}}}]}